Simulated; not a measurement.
{"series": "Wet etching by HCl, with 3 further water molecules: M(OH)₂ with two M′H₃ groups, one of which leaves", "what_changes": "the elements M and M′", "about": "These values are gathered from the members' own records, and the series may have further members that aren't given here. A pair of members is compared in the methods that have both. The methods disagree on it if two put it in opposite orders, each by more than any stated margin, and it's otherwise too close to tell if one is within that margin. Signs are counted likewise. A percentage is null where the mean size is within the margin. Agreement between methods doesn't show that they're right.", "quantities": [{"quantity": "the free-energy barrier at 25 °C, in kJ/mol, as the largest rise from the separate reactants, their complex or an intermediate", "methods_and_checks": ["Each cluster is a free molecule, whose name gives the bond that breaks after a dash, or as atoms 1 and 2 of its SMILES, and one step's rate isn't a film's etch rate. The functionals' values are def2-TZVPD single points by PySCF 2.15.1, in SMD water unless another continuum is named, on B3LYP-D4's structures, which a learned potential proposed, and with B3LYP-D4's vibrations. Any CCSD(T) is Psi4 1.11's DLPNO, with MP2's correction to the basis limit and ωB97M-V's solvation. The separate reactants are the cluster alone, and the etchant with its waters, each at 1 mol/L but for water, which is pure. Every method's barrier is along the path whose top is the lowest found by ωB97M-V, though it may start from a minimum beside that path, and every method's highest free energy is on that same path, which needn't be the lowest by the other methods. These calculations missed their check against measurements. ωB97M-V's barriers are 13 kJ/mol (17%) off on average for molecules in water, and order 49 of 53 clearly different pairs rightly, but its differences are about as far off as the measured ones are large. Against films' etch rates it's 27 kJ/mol (30%) off for Si, Ge and their compounds, and 44 (54%) too low for metals' oxides. It orders only 24 of 35 clear pairs of films rightly, and wrongly makes nitride faster than silica in dilute HF, and Ge slower than Si in H₂O₂.", "The etchant's parts start together, and the cost of bringing them together from a dilute bath is left out."], "members": [{"member": "Si(SiH₃)(OH)₂–SiH₃", "note": "Direct. Its zero leaves out the coming together of Cl⁻ and H₃O⁺ from a dilute bath, whose free energy is +22 kJ/mol by ωB97M-V at 1 mol/L, from three waters round each.", "ωB97M-V": 106.4, "PBE0-D3(BJ)": 108.1, "r²SCAN-D4": 110.4, "LC-ωPBE-D3(BJ)": 119.4, "CCSD(T)": 115.4, "ωB97M-V in C-PCM": 112.9}, {"member": "Si(GeH₃)(OH)₂–GeH₃", "note": "Direct. Its zero leaves out the coming together of Cl⁻ and H₃O⁺ from a dilute bath, whose free energy is +22 kJ/mol by ωB97M-V at 1 mol/L, from three waters round each.", "ωB97M-V": 94.9, "PBE0-D3(BJ)": 95.3, "r²SCAN-D4": 96.8, "LC-ωPBE-D3(BJ)": 110.2, "ωB97M-V in C-PCM": 103.2}, {"member": "Ge(SiH₃)(OH)₂–SiH₃", "note": "Direct. Its zero leaves out the coming together of Cl⁻ and H₃O⁺ from a dilute bath, whose free energy is +22 kJ/mol by ωB97M-V at 1 mol/L, from three waters round each.", "ωB97M-V": 151.8, "PBE0-D3(BJ)": 142.0, "r²SCAN-D4": 143.2, "LC-ωPBE-D3(BJ)": 157.9, "ωB97M-V in C-PCM": 164.5}, {"member": "Ge(GeH₃)(OH)₂–GeH₃", "note": "Direct. Its zero leaves out the coming together of Cl⁻ and H₃O⁺ from a dilute bath, whose free energy is +22 kJ/mol by ωB97M-V at 1 mol/L, from three waters round each.", "ωB97M-V": 129.3, "PBE0-D3(BJ)": 122.7, "r²SCAN-D4": 123.7, "LC-ωPBE-D3(BJ)": 141.3, "ωB97M-V in C-PCM": 136.9}], "agreement": {"margin": 4.0, "all methods": {"on_each_member's_sign": {"agree": 4, "disagree": 0}, "on_each_pair's_order": {"agree": 6, "disagree": 0}}, "PBE0-D3(BJ) against ωB97M-V": {"on_each_member's_sign": {"agree": 4, "disagree": 0}, "on_each_pair's_order": {"agree": 6, "disagree": 0}, "mean_difference": -3.58, "mean_absolute_difference_as_percent_of_the_mean_size": 3.8, "mean_absolute_difference_in_changes_between_members_as_percent_of_their_mean_size": 21.4}, "r²SCAN-D4 against ωB97M-V": {"on_each_member's_sign": {"agree": 4, "disagree": 0}, "on_each_pair's_order": {"agree": 6, "disagree": 0}, "mean_difference": -2.08, "mean_absolute_difference_as_percent_of_the_mean_size": 4.2, "mean_absolute_difference_in_changes_between_members_as_percent_of_their_mean_size": 23.4}, "LC-ωPBE-D3(BJ) against ωB97M-V": {"on_each_member's_sign": {"agree": 4, "disagree": 0}, "on_each_pair's_order": {"agree": 6, "disagree": 0}, "mean_difference": 11.6, "mean_absolute_difference_as_percent_of_the_mean_size": 9.6, "mean_absolute_difference_in_changes_between_members_as_percent_of_their_mean_size": 14.8}, "ωB97M-V in C-PCM against ωB97M-V": {"on_each_member's_sign": {"agree": 4, "disagree": 0}, "on_each_pair's_order": {"agree": 6, "disagree": 0}, "mean_difference": 8.77, "mean_absolute_difference_as_percent_of_the_mean_size": 7.3, "mean_absolute_difference_in_changes_between_members_as_percent_of_their_mean_size": 10.0}}}, {"quantity": "the path's highest free energy above the separate reactants at 25 °C, in kJ/mol", "methods_and_checks": ["Each cluster is a free molecule, whose name gives the bond that breaks after a dash, or as atoms 1 and 2 of its SMILES, and one step's rate isn't a film's etch rate. The functionals' values are def2-TZVPD single points by PySCF 2.15.1, in SMD water unless another continuum is named, on B3LYP-D4's structures, which a learned potential proposed, and with B3LYP-D4's vibrations. Any CCSD(T) is Psi4 1.11's DLPNO, with MP2's correction to the basis limit and ωB97M-V's solvation. The separate reactants are the cluster alone, and the etchant with its waters, each at 1 mol/L but for water, which is pure. Every method's barrier is along the path whose top is the lowest found by ωB97M-V, though it may start from a minimum beside that path, and every method's highest free energy is on that same path, which needn't be the lowest by the other methods. These calculations missed their check against measurements. ωB97M-V's barriers are 13 kJ/mol (17%) off on average for molecules in water, and order 49 of 53 clearly different pairs rightly, but its differences are about as far off as the measured ones are large. Against films' etch rates it's 27 kJ/mol (30%) off for Si, Ge and their compounds, and 44 (54%) too low for metals' oxides. It orders only 24 of 35 clear pairs of films rightly, and wrongly makes nitride faster than silica in dilute HF, and Ge slower than Si in H₂O₂.", "The etchant's parts start together, and the cost of bringing them together from a dilute bath is left out."], "members": [{"member": "Si(SiH₃)(OH)₂–SiH₃", "ωB97M-V": 106.4, "PBE0-D3(BJ)": 108.1, "r²SCAN-D4": 110.4, "LC-ωPBE-D3(BJ)": 119.4, "CCSD(T)": 115.4, "ωB97M-V in C-PCM": 112.9}, {"member": "Si(GeH₃)(OH)₂–GeH₃", "ωB97M-V": 94.9, "PBE0-D3(BJ)": 95.3, "r²SCAN-D4": 96.8, "LC-ωPBE-D3(BJ)": 110.2, "ωB97M-V in C-PCM": 103.2}, {"member": "Ge(SiH₃)(OH)₂–SiH₃", "ωB97M-V": 142.8, "PBE0-D3(BJ)": 138.5, "r²SCAN-D4": 142.2, "LC-ωPBE-D3(BJ)": 154.5, "ωB97M-V in C-PCM": 149.3}, {"member": "Ge(GeH₃)(OH)₂–GeH₃", "ωB97M-V": 124.0, "PBE0-D3(BJ)": 122.7, "r²SCAN-D4": 123.7, "LC-ωPBE-D3(BJ)": 141.3, "ωB97M-V in C-PCM": 126.6}], "agreement": {"margin": 4.0, "all methods": {"on_each_member's_sign": {"agree": 4, "disagree": 0}, "on_each_pair's_order": {"agree": 6, "disagree": 0}}, "PBE0-D3(BJ) against ωB97M-V": {"on_each_member's_sign": {"agree": 4, "disagree": 0}, "on_each_pair's_order": {"agree": 6, "disagree": 0}, "mean_difference": -0.875, "mean_absolute_difference_as_percent_of_the_mean_size": 1.6, "mean_absolute_difference_in_changes_between_members_as_percent_of_their_mean_size": 12.2}, "r²SCAN-D4 against ωB97M-V": {"on_each_member's_sign": {"agree": 4, "disagree": 0}, "on_each_pair's_order": {"agree": 6, "disagree": 0}, "mean_difference": 1.25, "mean_absolute_difference_as_percent_of_the_mean_size": 1.5, "mean_absolute_difference_in_changes_between_members_as_percent_of_their_mean_size": 9.9}, "LC-ωPBE-D3(BJ) against ωB97M-V": {"on_each_member's_sign": {"agree": 4, "disagree": 0}, "on_each_pair's_order": {"agree": 6, "disagree": 0}, "mean_difference": 14.3, "mean_absolute_difference_as_percent_of_the_mean_size": 12.2, "mean_absolute_difference_in_changes_between_members_as_percent_of_their_mean_size": 11.8}, "ωB97M-V in C-PCM against ωB97M-V": {"on_each_member's_sign": {"agree": 4, "disagree": 0}, "on_each_pair's_order": {"agree": 6, "disagree": 0}, "mean_difference": 5.97, "mean_absolute_difference_as_percent_of_the_mean_size": 5.1, "mean_absolute_difference_in_changes_between_members_as_percent_of_their_mean_size": 10.6}}}, {"quantity": "the free energy of the whole reaction with the neutral reagent, between separate molecules with no explicit water at 25 °C, in kJ/mol", "methods_and_checks": ["Each cluster is a free molecule, whose name gives the bond that breaks after a dash, or as atoms 1 and 2 of its SMILES, and one step's rate isn't a film's etch rate. The functionals' values are def2-TZVPD single points by PySCF 2.15.1, in SMD water unless another continuum is named, on B3LYP-D4's structures, which a learned potential proposed, and with B3LYP-D4's vibrations. Any CCSD(T) is Psi4 1.11's DLPNO, with MP2's correction to the basis limit and ωB97M-V's solvation. The separate reactants are the cluster alone, and the etchant with its waters, each at 1 mol/L but for water, which is pure.", "Against eight measured equilibria, ωB97M-V's net reactions are 28 kJ/mol (109%) too favourable for the four in which HF replaces a borate's OH, and 6 (47%) off on average for the rest."], "members": [{"member": "Si(SiH₃)(OH)₂–SiH₃", "ωB97M-V": -124.2, "PBE0-D3(BJ)": -107.9, "r²SCAN-D4": -117.3, "LC-ωPBE-D3(BJ)": -111.2, "CCSD(T)": -119.1, "ωB97M-V in C-PCM": -122.8}, {"member": "Si(GeH₃)(OH)₂–GeH₃", "ωB97M-V": -105.6, "PBE0-D3(BJ)": -94.7, "r²SCAN-D4": -102.8, "LC-ωPBE-D3(BJ)": -97.6, "CCSD(T)": -100.9, "ωB97M-V in C-PCM": -102.8}, {"member": "Ge(SiH₃)(OH)₂–SiH₃", "ωB97M-V": -79.7, "PBE0-D3(BJ)": -69.8, "r²SCAN-D4": -78.2, "LC-ωPBE-D3(BJ)": -68.9, "CCSD(T)": -74.4, "ωB97M-V in C-PCM": -77.3}, {"member": "Ge(GeH₃)(OH)₂–GeH₃", "ωB97M-V": -62.5, "PBE0-D3(BJ)": -56.0, "r²SCAN-D4": -63.3, "LC-ωPBE-D3(BJ)": -55.9, "CCSD(T)": -57.6, "ωB97M-V in C-PCM": -59.6}], "agreement": {"margin": 4.0, "all methods": {"on_each_member's_sign": {"agree": 4, "disagree": 0}, "on_each_pair's_order": {"agree": 6, "disagree": 0}}, "PBE0-D3(BJ) against ωB97M-V": {"on_each_member's_sign": {"agree": 4, "disagree": 0}, "on_each_pair's_order": {"agree": 6, "disagree": 0}, "mean_difference": 10.9, "mean_absolute_difference_as_percent_of_the_mean_size": 11.7, "mean_absolute_difference_in_changes_between_members_as_percent_of_their_mean_size": 14.4}, "r²SCAN-D4 against ωB97M-V": {"on_each_member's_sign": {"agree": 4, "disagree": 0}, "on_each_pair's_order": {"agree": 6, "disagree": 0}, "mean_difference": 2.6, "mean_absolute_difference_as_percent_of_the_mean_size": 3.2, "mean_absolute_difference_in_changes_between_members_as_percent_of_their_mean_size": 11.6}, "LC-ωPBE-D3(BJ) against ωB97M-V": {"on_each_member's_sign": {"agree": 4, "disagree": 0}, "on_each_pair's_order": {"agree": 6, "disagree": 0}, "mean_difference": 9.6, "mean_absolute_difference_as_percent_of_the_mean_size": 10.3, "mean_absolute_difference_in_changes_between_members_as_percent_of_their_mean_size": 10.4}, "CCSD(T) against ωB97M-V": {"on_each_member's_sign": {"agree": 4, "disagree": 0}, "on_each_pair's_order": {"agree": 6, "disagree": 0}, "mean_difference": 5.0, "mean_absolute_difference_as_percent_of_the_mean_size": 5.4, "mean_absolute_difference_in_changes_between_members_as_percent_of_their_mean_size": 0.9}, "ωB97M-V in C-PCM against ωB97M-V": {"on_each_member's_sign": {"agree": 4, "disagree": 0}, "on_each_pair's_order": {"agree": 6, "disagree": 0}, "mean_difference": 2.38, "mean_absolute_difference_as_percent_of_the_mean_size": 2.6, "mean_absolute_difference_in_changes_between_members_as_percent_of_their_mean_size": 2.3}}}]}